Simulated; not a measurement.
{"formula": "SrCaAgAu", "space_group": "Amm2", "property": "orbital make-up of the electronic states", "method": {"name": "r²SCAN, with Löwdin's projections of the states", "program": "our DFT code", "known_error": "In our tests on 61 crystals, our DFT code and VASP agreed within 0.05 eV on a centre and 1 point on a share nine times in ten, but another choice of orbitals often changes a share by 10 to 60% of itself, and typically moves a centre by 0.1 eV, or by 0.3 for an early metal's d and 0.7 for a metal's p."}, "notes": ["Our DFT code projects the states on free atoms' orbitals, made orthogonal by Löwdin's method, and our own script averages over energy, so counts and shares are approximate.", "A shell's centre is the mean energy of the middle 80% of its filled states, over all its element's atoms, and its marks are the means around their 10% and 90% points. Its count includes its share of the bonds, so a formally empty shell has one too.", "Energies are from the Fermi level, and states are counted down to −12 eV. A shell may have gaps between its marks, so its centre is a mean and needn't be a level. Weight in a distant band can pull a mark far out, and the centre too.", "Densities of states are of both spins, and are converged to about 5%, except beside narrow peaks and in dips. Those at the Fermi level are averaged over about 0.1 eV, so beside a steep edge they take in its tail.", "The empty d shells of Sr and Ca are projected on for the shares, and not for the counts.", "The d shells of Sr and Ca are wide enough to take in part of the neighbours' states, so their weight at the Fermi level can be too high.", "These states are calculated without spin–orbit coupling, which would split Au 5d."], "caution": "Some of these results are doubtful; see the notes after them.", "structure": {"cell": {"a": 4.657, "b": 4.228, "c": 11.457}, "sites": [["Sr", "2a", 0, 0, 0], ["Ca", "2b", 0.5, 0, 0.2801], ["Ag", "2b", 0.5, 0, 0.5732], ["Au", "2a", 0, 0, 0.72]], "relaxed_in": "r²SCAN", "starting_structure": "a calculated one from the Alexandria database"}, "values": {"filled_shells": {"Ag 4d": {"electrons_per_atom": 9.9, "centre_eV": -5.22, "lower_mark_eV": -5.8, "upper_mark_eV": -4.3}, "Au 5d": {"electrons_per_atom": 9.9, "centre_eV": -4.66, "lower_mark_eV": -5.6, "upper_mark_eV": -4.1}}, "states_at_the_fermi_level_per_eV_per_atom": 0.61, "mean_states_per_eV_per_atom_in_ranges_from_the_fermi_level": {"−1.5 to 0 eV": 0.32, "−0.3 to 0 eV": 0.49, "0 to 0.3 eV": 0.6, "0 to 1.5 eV": 0.76}, "shares_at_the_fermi_level_percent": {"Sr 4d": 32, "Ca 3d": 22, "Au 5d": 2, "Ag 4d": 1, "the rest": 43}, "states_at_the_fermi_level_per_eV_per_atom_of_its_element": {"Sr 4d": 0.78, "Ca 3d": 0.53, "Ag 4d": 0.031, "Au 5d": 0.044}}, "ground_state": {"method": "r²SCAN", "program": "our DFT code", "energy_above_hull_meV_per_atom": 23, "magnetic_order": "none"}, "notes_on_the_results": {"notes": ["Within 1.5 eV of the Fermi level the density of states, per eV and atom and averaged over about 0.1 eV, is highest (0.97) at +0.80 eV. Within 1.5 eV of the Fermi level it is lowest (0.089) at the lower end of that range.", "The rest of the states lies in shells that aren't named, such as most elements' outer s, or in no orbital, as between the atoms. At the Fermi level it is so large that the named shells are a poor description. Most metals' empty p shells aren't projected on, so their neighbours' counts and shares take in part of that weight."]}, "run_times": {"this_property": ["Our DFT code, r²SCAN single point with density of states, 2 runs (4 atoms, 648 k-points, 4,046-point k-mesh for the density of states): 21 to 31 s each on 16 vCPUs (AMD EPYC).", "Of these, the runs added for the analysis of the shells (methods run: r²SCAN) used 8.3 vCPU-minutes.", "Of these, the runs added for the analysis of the Fermi level (methods run: r²SCAN) used 5.6 vCPU-minutes.", "A calculation may also rest on runs that weren't added for it."]}}